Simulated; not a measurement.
{"formula": "Rb3UNp2S6", "space_group": "C2/m", "property": "Bader charges", "method": {"name": "r²SCAN+rVV10, with Bader's analysis of the density", "program": "our DFT code", "known_error": "In our tests on over 100 crystals, our DFT code's and VASP's mean charges of an element differed by 0.01 e in the median, and by about 0.3 e at most, in perchlorates, where our DFT code's match a calculation with all the electrons."}, "notes": ["A Bader charge is not an oxidation state: in a salt it's usually smaller, and in an alloy it also counts how the atoms share the space.", "Our own script averages the atoms' charges, and gives any maximum of the density on a bond between two like atoms of a non-metal or metalloid to those atoms.", "The values leave out spin–orbit coupling.", "The remaining notes are on the crystal's structure and ground state.", "A partly filled 5f shell has several states in r²SCAN, and a calculation can end in one that is up to 0.1 eV per atom above the lowest, with another gap and another ranking of the magnetic orders.", "The ground state's moments on uranium and neptunium are the spins alone, without the orbital moments that spin–orbit coupling brings. The real moments on uranium and neptunium, and their order, may be quite different, or they may vanish.", "r²SCAN puts the filled 5f levels of uranium and neptunium too high and the empty ones too low, so the real gap may be much wider than r²SCAN's.", "With spin–orbit coupling a gap in r²SCAN+rVV10 is usually too narrow, so it needn't be nearer the real one than the gap without.", "r²SCAN+rVV10 can choose the wrong magnetic order, or give one to a crystal that really has none."], "caution": "The crystal's structure or ground state is in some doubt; see the notes after the results.", "values": {"mean_charges_e": {"Rb": 0.79, "U": 1.95, "Np": 1.86, "S": -1.34}, "mean_basin_volumes_Å3": {"Rb": 27.7, "U": 21.6, "Np": 21.5, "S": 32.5}}, "structure": {"cell": {"a": 7.199, "b": 12.478, "c": 8, "beta": 107.46}, "sites": [["Rb", "2a", 0, 0, 0], ["Rb", "4g", 0, 0.3326, 0], ["U", "2d", 0, 0.5, 0.5], ["Np", "4h", 0, 0.1665, 0.5], ["S", "4i", 0.2339, 0, 0.6981], ["S", "8j", 0.232, 0.3338, 0.698]], "relaxed_in": "r²SCAN+rVV10", "starting_structure": "a calculated one from the Alexandria database"}, "ground_state": {"method": "r²SCAN+rVV10", "program": "our DFT code", "energy_above_hull_meV_per_atom": 0, "magnetic_order": "ferromagnetic", "kind_of_order_is_decided_in_this_method": false}, "notes_on_the_results": {"notes": ["The remaining notes are on the crystal's structure and ground state.", "A distortion to a lower symmetry shifts atoms by up to 0.01 Å, which is averaged out in the structure that is given."]}, "run_times": {"this_property": ["Our DFT code, r²SCAN+rVV10 single point with Bader charges (24 atoms, 75 k-points, spin-polarised): 31 min on 16 vCPUs (AMD EPYC)."]}}